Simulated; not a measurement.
{"formula": "PtS", "space_group": "P4_2/mmc", "property": "point defect", "of": {"defect": "interstitial Cu"}, "method": {"name": "HSE06 supercell at one k-point, with the atoms held where r²SCAN left them after a search in PBEsol, and corrected for its size", "program": "VASP 6.6.1, with our DFT code for the band gap and the permittivities, and pydefect 0.10.1 for the correction", "known_error": "This sort of defect wasn't checked systematically, but donors' levels deeper than 0.1 eV were 0.3 eV from measured ones on average, and anion vacancies' 0.5 eV."}, "notes": ["Charges from +3 to −1 were calculated, in a supercell of 48 atoms whose images lie 9.9 Å apart. There, at one k-point, VASP relaxed eight defect structures with PBEsol, and then, with r²SCAN, the best at each charge that the defect held. A relaxation stops, often at its first step in the second functional, once it is predicted to gain under 4 meV more in the first or 8 meV in the second, and that gain is counted. One that runs out of steps may have up to 50 meV left. The size correction (after Kumagai and Oba) uses a static permittivity of 12.3 to 16.5 by axis.", "Where Cu has a partly filled d or f shell, its levels are less sure, since its structures and spins are r²SCAN's, and a hybrid too can misplace such a shell.", "Each charge's spin was chosen in PBEsol, at a k-point that splits degenerate levels, so a higher one may be the true one. Only the nearest neighbours are listed, so longer bonds may be left out."], "caution": "Some of these results are doubtful; see the notes after them.", "values": {"host_band_gap_eV": 1.66, "stable_charges": [1, 0], "transition_levels": [{"charges": "+1/0", "above_valence_band_eV": null, "below_conduction_band_eV": null}]}, "structure": {"cell": {"a": 3.495, "c": 6.112}, "sites": [["Pt", "2c", 0, 0.5, 0], ["S", "2e", 0, 0, 0.25]], "relaxed_in": "r²SCAN", "starting_structure": "a measured one from the Crystallography Open Database"}, "ground_state": {"method": "r²SCAN", "program": "our DFT code", "energy_above_hull_meV_per_atom": 0, "magnetic_order": "none"}, "notes_on_the_results": {"notes": ["VASP then ran HSE06 on two of the defect's structures and on the perfect cell, with the atoms held. Those are the states that were stable in r²SCAN or might become so, and the hybrid hasn't tested any other charge. The valence-band top is the perfect cell's highest level, moved by r²SCAN's step from its k-point to the true top, and the gap of 1.7 eV is HSE06's by our DFT code. These values leave out spin–orbit coupling, which narrows the ground state's gap by 0.09 eV.", "A carrier that is widely spread in r²SCAN isn't shown to be localised in the hybrid. In so small a cell its exchange with itself and the size correction then make its level too deep, so that isn't settled.", "As the Fermi level rises through the gap, the defect's charge goes from +1 to 0. (+1/0) isn't settled, and came out 1.61 eV above the valence-band top and 0.05 eV below the conduction-band bottom. No negative state was found to be stable in the gap.", "Counting from the valence-band top, the study from r²SCAN's energies, in the same gap, has (+1/0) shallow, about 0.024 eV from its own band's edge by a hydrogen-like model.", "At a charge of +1, it has 4 Pt at 2.48 Å and 4 S at 2.54 Å. At a charge of 0, with one unpaired electron and 39% of the atoms' spin on five Pt, it has 4 Pt at 2.49 Å and 4 S at 2.54 Å.", "The remaining notes are on the crystal's structure and ground state.", "Learned potentials relaxed some other structures of this formula and put them higher, and DFT didn't calculate them, so one may still be lower.", "At its size, the gap in r²SCAN is typically 20 to 40% too narrow, by our tests, and can be under half the real one."]}, "run_times": {"this_property": ["Our DFT code, r²SCAN single point (4 atoms, 128 k-points): 1 s on 4 vCPUs (AMD EPYC).", "Our DFT code, HSE06 single point with band energies (4 atoms, 216 k-points, bands at 2 k-points): 30 s on 16 vCPUs (AMD EPYC).", "Our DFT code, r²SCAN single point with band energies (4 atoms, 405 k-points, bands at 4 k-points): 3 s on 4 vCPUs (AMD EPYC).", "Our DFT code, r²SCAN DFPT Γ-point phonons, permittivity and Born charges with their ground state (4 atoms, 486 k-points, 800-point k-mesh for the field's response in a reduced basis): 63 s on 16 vCPUs (AMD EPYC).", "pydefect, finite-size charge corrections, 9 runs: 2 to 3 s each on 4 vCPUs (Intel Xeon), summing to 19 s.", "Its runs, timed or not, include those on the perfect crystal, and the semilocal search for the defect's structures."]}}